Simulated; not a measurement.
{"formula": "CuSCN", "space_group": "Pbca", "property": "relaxed structure and ground state", "method": {"name": "r²SCAN+rVV10", "program": "dft", "in_general": "The crystal is relaxed with density functional theory in a plane-wave PAW code, using r²SCAN+rVV10, with spin. That is r²SCAN, a meta-GGA functional, with the nonlocal rVV10 term for dispersion forces. DFT starts from a learned potential's guess (PET-MAD or PET-OMat) where that lies near the starting structure, and from the starting structure too where the guess goes far. A few collinear magnetic orders are tried wherever a moment survives, and the relaxation keeps the starting symmetry unless such an order lowers it. All this is at 0 K, for perfectly ordered crystals, without zero-point energy, spin–orbit coupling or a Hubbard U."}, "values": {"volume_Å3_per_atom": 15.79, "density_g_per_cm3": 3.2, "formation_energy_eV_per_atom": 0.143, "cohesive_energy_eV_per_atom": 4.78, "band_gap_eV": 2.53, "least_direct_gap_eV": 2.64, "magnetic_order": "none"}, "structure": {"cell": {"a": 6.518, "b": 10.964, "c": 7.071}, "sites": [["Cu", "8c", 0.1356, 0.1854, 0.1544], ["C", "8c", 0.1378, 0.5756, 0.7965], ["N", "8c", 0.115, 0.022, 0.2347], ["S", "8c", 0.1739, 0.7149, 0.8825]], "relaxed_in": "r²SCAN+rVV10", "starting_structure": "a calculated one from the Materials Project", "before_relaxation": {"space_group": "Pbca", "cell": {"a": 6.659, "b": 11.005, "c": 7.223}, "sites": [["Cu", "8c", 0.1363, 0.1841, 0.1561], ["C", "8c", 0.1397, 0.5782, 0.7954], ["N", "8c", 0.118, 0.0194, 0.2319], ["S", "8c", 0.1738, 0.7165, 0.8825]]}}, "notes_on_the_results": {"notes": ["Relaxed CuSCN: space group Pbca, 32 atoms in the primitive cell, 15.79 Å³ per atom, 3.20 g/cm³", "Neighbours: Cu has 1 N at 1.88 Å and 3 S at 2.31 Å [CuNS₃ tetrahedron, angles 103 to 115°]. C has 1 N at 1.17 Å and 1 S at 1.66 Å (N–C–S 179°). N has 1 C at 1.17 Å and 1 Cu at 1.88 Å (C–N–Cu 168°). S has 1 C at 1.66 Å and 3 Cu at 2.31 Å. The shortest Cu–Cu distance is 3.53 Å.", "Formation energy: 0.143 eV per atom, from fcc Cu (space group Fm-3m), graphite (space group P6_3/mmc), N₂ molecules and orthorhombic S₈ (space group Fddd).", "Magnetism: no moments survive from a start with parallel spins.", "Band gap (r²SCAN+rVV10): 2.53 eV, indirect, from Γ to a point near k = (0, 0.5, 0.41). The least direct gap is 2.64 eV, at Γ. Here k is in the reciprocal axes of the conventional cell."]}, "run_times": {"this_calculation": ["The learned potential PET-MAD, first guess at the structure, which DFT may not use (32 atoms): 11 s on 4 vCPUs (Intel Xeon).", "r²SCAN+rVV10 single point, 2 runs (32 atoms): 8 s (72 k-points) and 9 s (24 k-points, spin-polarised) on 16 vCPUs (AMD EPYC).", "r²SCAN+rVV10 relaxation (32 atoms, 24 k-points, 6 steps): 10 s on 16 vCPUs (AMD EPYC).", "r²SCAN+rVV10 single point with band energies, 3 runs (32 atoms, 24 k-points): from 6 s (bands at 7 k-points) to 12 s (bands at 15 k-points) on 16 vCPUs (AMD EPYC), summing to 29 s.", "Together these used 16 vCPU-minutes."]}}